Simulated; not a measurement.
{"formula": "ScMgRh4", "space_group": "F-43m", "property": "relaxed structure and formation energy", "method": {"name": "r²SCAN", "program": "dft", "known_error": "On alloys and other crystals with few anions or none in our tests, it missed measured formation enthalpies by 0.05 eV per atom and volumes by 1.5% on average. Its competing phases and elements may have used any of our builds. Put on one zero, their energies agreed within 0.13 meV per atom in nine of ten, but about one magnetic run in fifty ended in another state."}, "notes": ["A learned potential took the relaxation's first steps, and DFT finished it. No distortion of lower symmetry was looked for, except any that an order of spins or orbitals brings, so the crystal may be unstable against one.", "The hull is built from a list of measured and predicted phases of these elements, in the same method. Most of those were relaxed by a learned potential and then loosely by DFT, which in a few left the potential's cell as it was.", "In our tests the cohesive energies of 22 transition metals missed by 0.4 eV per atom on average, and a compound carries its elements' errors in proportion.", "The states at the Fermi level are averaged over about 0.1 eV.", "The formation energy is relative to hcp Sc (ferromagnetic in r²SCAN, unlike the real metal; the moments lower that metal by about 40 meV per Sc atom), hcp Mg and fcc Rh.", "Our list of phases has no other structure of this formula, so none was compared."], "structure": {"cell": {"a": 7.265}, "sites": [["Sc", "4a", 0, 0, 0], ["Mg", "4c", 0.25, 0.25, 0.25], ["Rh", "16e", 0.6248, 0.6248, 0.6248]], "relaxed_in": "r²SCAN", "before_relaxation": {"source": "a calculated one from the Alexandria database", "space_group": "F-43m", "cell": {"a": 7.328}, "sites": [["Sc", "4a", 0, 0, 0], ["Mg", "4c", 0.25, 0.25, 0.25], ["Rh", "16e", 0.6248, 0.6248, 0.6248]]}}, "values": {"formation_energy_eV_per_atom": -0.527, "energy_above_hull_meV_per_atom": 68, "cohesive_energy_eV_per_atom": 5.11, "band_gap_eV": 0.0, "states_at_fermi_level_per_eV_per_atom": 0.62, "unenhanced_sommerfeld_coefficient_mJ_per_K2_per_mol_of_atoms": 1.45, "density_g_per_cm3": 8.33, "volume_Å3_per_atom": 15.98, "magnetic_order": "none", "dimensions_of_bonding": 3, "is_polar": false, "nearest_neighbours_Å": {"Rh–Rh": 2.56, "Mg–Rh": 3.01, "Sc–Rh": 3.01}, "neighbours": {"Sc": "12 Rh at 3.01 Å and 4 Mg at 3.15 Å", "Mg": "12 Rh at 3.01 Å and 4 Sc at 3.15 Å", "Rh": "6 Rh (3 at 2.56 and 3 at 2.57 Å), 3 Mg at 3.01 Å and 3 Sc at 3.01 Å [icosahedron]"}, "lowest_mixture_of_other_formulas": [{"formula": "ScMg2Rh3", "space_group": "P-3m1", "share_of_atoms": 0.5, "formation_energy_eV_per_atom": -0.731, "structure_is_from": "Alexandria"}, {"formula": "ScRh7", "space_group": "Fm-3m", "share_of_atoms": 0.333, "formation_energy_eV_per_atom": -0.364, "structure_is_from": "Alexandria"}, {"formula": "ScRh3", "space_group": "Pm-3m", "share_of_atoms": 0.167, "formation_energy_eV_per_atom": -0.646, "structure_is_from": "the Materials Project"}], "energy_above_that_mixture_meV_per_atom": 68}, "notes_on_the_results": {"notes": ["No lower state came from starting with parallel or opposed spins."]}, "run_times": {"relaxation_and_ground_state": ["The learned potential PET-MAD, first guess at the structure, which DFT may not use (6 atoms): 15 s on 4 vCPUs (AMD EPYC).", "r²SCAN single point, 19 runs: from 4 s (6 atoms, 7×7×7 k-mesh, light settings) to 26 s (12 atoms, 216 k-points, spin-polarised, light settings) on 4 vCPUs (AMD EPYC), summing to 4.0 min.", "r²SCAN relaxation (6 atoms, 7×7×7 k-mesh, 4 steps): 9 s on 4 vCPUs (AMD EPYC).", "r²SCAN single point with band energies (6 atoms, 8×8×8 k-mesh, bands at 96 k-points): 8 s on 4 vCPUs (AMD EPYC).", "Together these used 18 vCPU-minutes."]}}